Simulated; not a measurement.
{"formula": "PdS2", "space_group": "C2/m", "property": "electric field gradients and quadrupole couplings", "method": {"name": "r²SCAN+rVV10", "program": "dft", "known_error": "In our tests on 74 crystals, 83 quadrupole couplings of various elements lay typically 10% from the measured ones, and within 25% four times in five, though small ones can be far off."}, "notes": ["The gradients are for atoms at rest. Vzz is the tensor's principal value of largest size. A coupling is the size of eQVzz/h, for the isotope's tabulated quadrupole moment Q (Stone, IAEA, INDC(NDS)-0833, 2021). A site's number counts its element's sites in the structure's order."], "caution": "Some of these results are doubtful; see the notes after them.", "structure": {"cell": {"a": 22.375, "b": 3.468, "c": 4.369, "beta": 92.12}, "sites": [["Pd", "2a", 0, 0, 0], ["Pd", "4i", 0.3317, 0, 0.4786], ["S", "4i", 0.1375, 0, 0.8437], ["S", "4i", 0.2013, 0, 0.2077], ["S", "4i", 0.4685, 0, 0.6698]], "relaxed_in": "r²SCAN+rVV10", "starting_structure": "a calculated one from the Alexandria database"}, "values": {"sites": {"Pd1": {"Vzz_1e21_V_per_m2": null}, "Pd2": {"Vzz_1e21_V_per_m2": null}, "S1": {"Vzz_1e21_V_per_m2": 17.5, "asymmetry": 0.14, "Vzz_axis": "towards a neighbouring S", "isotope": "33S", "quadrupole_coupling_size_MHz": 29.3, "highest_NQR_line_MHz": 14.7}, "S2": {"Vzz_1e21_V_per_m2": 18.5, "asymmetry": 0.21, "Vzz_axis": "towards a neighbouring S", "isotope": "33S", "quadrupole_coupling_size_MHz": 31.0, "highest_NQR_line_MHz": 15.6}, "S3": {"Vzz_1e21_V_per_m2": 18.1, "asymmetry": 0.15, "Vzz_axis": "towards a neighbouring S", "isotope": "33S", "quadrupole_coupling_size_MHz": 30.5, "highest_NQR_line_MHz": 15.3}}}, "ground_state": {"method": "r²SCAN+rVV10", "program": "dft", "energy_above_hull_meV_per_atom": 57, "magnetic_order": "none"}, "notes_on_the_results": {"notes": ["In 10²¹ V/m², Vzz comes out as −4.72 (asymmetry 0.58) at Pd1 and −2.93 (asymmetry 0.78) at Pd2. That isn't given as a value, since it's what is left of large parts that cancel, on which our codes have disagreed.", "By Löwdin's projections, S1's p orbital along the axis of Vzz holds 1.10 electrons, and the two across it 1.60 each on average; S2's p orbital along the axis of Vzz holds 1.09 electrons, and the two across it 1.58 each on average; S3's p orbital along the axis of Vzz holds 1.09 electrons, and the two across it 1.60 each on average. These counts move charge from anions to cations, so they compare only between sites with like neighbours, and to about 0.03 electron. In our tests such counts followed large changes of a gradient, but not always those of about 10%.", "The remaining notes are on the crystal's structure and ground state.", "The crystal lies 57 meV per atom above another structure of this formula, a measured one (COD 2310589) in space group Pbca.", "In r²SCAN+rVV10, a gap as narrow as this crystal's is often half the real one, or less."]}, "run_times": {"this_property": ["r²SCAN+rVV10 single point with electric field gradients (9 atoms, 256 k-points): 17 s on 4 vCPUs (AMD EPYC).", "r²SCAN+rVV10 single point (9 atoms, 256 k-points): 22 s on 4 vCPUs (AMD EPYC).", "Together these used 2.6 vCPU-minutes."]}}